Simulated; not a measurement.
{"formula": "Ca3CuRhO6", "space_group": "C2/c", "property": "Bader charges", "method": {"name": "r²SCAN, with Bader's analysis of the density", "program": "our DFT code", "known_error": "In our tests on over 100 crystals, our DFT code's and VASP's mean charges of an element differed by 0.01 e in the median, and by about 0.3 e at most, in perchlorates, where our DFT code's match a calculation with all the electrons."}, "notes": ["A Bader charge is not an oxidation state: in a salt it's usually smaller, and in an alloy it also counts how the atoms share the space.", "Our own script averages the atoms' charges, and gives any maximum of the density on a bond between two like atoms of a non-metal or metalloid to those atoms.", "The remaining notes are on the crystal's structure and ground state.", "r²SCAN binds monovalent Cu in oxides too weakly against divalent Cu and the metal, by about 0.1 eV for each Cu atom in our test against measurement. So it makes Cu₂O unstable against CuO and Cu, though the real one is stable.", "r²SCAN can choose the wrong magnetic order, or give one to a crystal that really has none."], "caution": "The crystal's structure or ground state is in some doubt; see the notes after the results.", "structure": {"cell": {"a": 8.927, "b": 9.236, "c": 6.451, "beta": 90.76}, "sites": [["Ca", "4e", 0, 0.1015, 0.25], ["Ca", "8f", 0.1891, 0.4242, 0.3769], ["Cu", "4e", 0, 0.688, 0.25], ["Rh", "4c", 0.25, 0.25, 0], ["O", "8f", 0.0538, 0.3461, 0.0433], ["O", "8f", 0.142, 0.0686, 0.9337], ["O", "8f", 0.2153, 0.3171, 0.7051]], "relaxed_in": "r²SCAN", "starting_structure": "a measured one from the Crystallography Open Database"}, "values": {"mean_charges_e": {"Ca": 1.58, "Cu": 1.07, "Rh": 1.5, "O": -1.22}, "mean_basin_volumes_Å3": {"Ca": 11.5, "Cu": 11.0, "Rh": 10.3, "O": 12.9}}, "ground_state": {"method": "r²SCAN", "program": "our DFT code", "energy_above_hull_meV_per_atom": 20, "magnetic_order": "ferrimagnetic"}, "notes_on_the_results": {"notes": ["The remaining notes are on the crystal's structure and ground state.", "Without a U, the gap in r²SCAN of a compound with moments on an open d shell can be several times too narrow.", "The ground state leaves out spin–orbit coupling, which is strong on Rh, and can change or remove the moments, and with them the order and any gap."]}, "run_times": {"this_property": ["Our DFT code, r²SCAN single point with Bader charges (22 atoms, 144 k-points, spin-polarised): 37 s on 16 vCPUs (AMD EPYC)."]}}